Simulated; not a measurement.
{"formula": "KSrMoF6", "space_group": "P-31c", "property": "Bader charges", "method": {"name": "r²SCAN+U (U = 2.7 eV on Mo), with Bader's analysis of the density", "program": "our DFT code", "known_error": "In our tests on over 100 crystals, our DFT code's and VASP's mean charges of an element differed by 0.01 e in the median, and by about 0.3 e at most, in perchlorates, where our DFT code's match a calculation with all the electrons."}, "notes": ["A Bader charge is not an oxidation state: in a salt it's usually smaller, and in an alloy it also counts how the atoms share the space.", "Our own script averages the atoms' charges, and gives any maximum of the density on a bond between two like atoms of a non-metal or metalloid to those atoms.", "The remaining notes are on the crystal's structure and ground state.", "The gap in r²SCAN+U may be too narrow, but a U on Mo or W can also open a gap in a crystal that is really a metal.", "r²SCAN+U can choose the wrong magnetic order, or give one to a crystal that really has none."], "caution": "The crystal's structure or ground state is in some doubt; see the notes after the results.", "structure": {"cell": {"a": 6.181, "c": 9.786}, "sites": [["K", "2b", 0, 0, 0], ["Sr", "2c", "1/3", "2/3", 0.25], ["Mo", "2d", "2/3", "1/3", 0.25], ["F", "12i", 0.0425, 0.3854, 0.6396]], "relaxed_in": "r²SCAN+U (U = 2.7 eV on Mo)", "starting_structure": "a calculated one from the Alexandria database"}, "values": {"mean_charges_e": {"K": 0.91, "Sr": 1.74, "Mo": 2.15, "F": -0.8}, "mean_basin_volumes_Å3": {"K": 20.3, "Sr": 18.3, "Mo": 13.3, "F": 17.9}}, "ground_state": {"method": "r²SCAN+U", "program": "our DFT code", "energy_above_hull_meV_per_atom": 54, "magnetic_order": "ferromagnetic", "kind_of_order_is_decided_in_this_method": false}, "notes_on_the_results": {"notes": ["The remaining notes are on the crystal's structure and ground state.", "The magnetic order is undecided, since the lowest states are too close to rank with confidence.", "The gap depends on the order: in r²SCAN+U and on the same k-points, another state, with opposed spins and no net moment, has a gap that is 0.11 eV wider."]}, "run_times": {"this_property": ["Our DFT code, r²SCAN+U single point with Bader charges (18 atoms, 144 k-points, spin-polarised): 14 s on 16 vCPUs (AMD EPYC)."]}}